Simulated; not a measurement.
{"formula": "Ba2MgIn2As4", "space_group": "C2/m", "property": "spin–orbit splittings at the band edges", "method": {"name": "r²SCAN with spin–orbit coupling", "program": "dft", "known_error": "In our tests on 11 semiconductors with no atom heavier than tellurium, r²SCAN's split-off energies were typically 5% under the measured ones (in Carrier and Wei, arXiv:cond-mat/0403409), while its gaps are usually too narrow, and its spin splittings have had only one test against measurement (Sakano et al., arXiv:1205.3005)."}, "notes": ["The bands, and so the gap, were made self-consistent with spin–orbit coupling, with no atom moved.", "The crystal has an inversion, which with time reversal keeps every level twofold, so no band's spins are split.", "Coordinates of k are in the reciprocal axes of the conventional cell."], "caution": "The crystal's structure or ground state is in some doubt; see the notes after the results.", "values": {"r²SCAN_gap_without_the_coupling_eV": 0.35, "r²SCAN_gap_with_the_coupling_eV": 0.36, "valence_top_at": "near k = (0, 0.4, 0)", "conduction_bottom_at": "near k = (0.89, 0, −0.44)", "valence_spin_splitting_meV": 0, "valence_spin_splitting_coefficient_α_eV_Å": 0, "conduction_spin_splitting_meV": 0, "conduction_spin_splitting_coefficient_α_eV_Å": 0}, "structure": {"cell": {"a": 16.433, "b": 4.176, "c": 7.582, "beta": 107.84}, "sites": [["Ba", "4i", 0.1195, 0, 0.5448], ["Mg", "2a", 0, 0, 0], ["In", "4i", 0.335, 0, 0.0027], ["As", "4i", 0.2204, 0, 0.2183], ["As", "4i", 0.4867, 0, 0.2379]], "relaxed_in": "r²SCAN+rVV10", "starting_structure": "a calculated one from the Alexandria database"}, "ground_state": {"method": "r²SCAN+rVV10", "program": "dft", "energy_above_hull_meV_per_atom": 62, "magnetic_order": "none"}, "notes_on_the_results": {"notes": ["Without the coupling, neither edge is a threefold level that lies clear of the other bands, so no split-off energy is given.", "The remaining notes are on the crystal's structure and ground state.", "In r²SCAN+rVV10, a gap as narrow as this crystal's is often half the real one, or less."]}, "run_times": {"this_property": ["r²SCAN single point, 2 runs (9 atoms): 6 s (36 k-points) and 16 s (160 k-points) on 4 vCPUs (AMD EPYC).", "r²SCAN single point with band energies (9 atoms, 96 k-points, bands at 178 k-points): 15 s on 16 vCPUs (AMD EPYC).", "r²SCAN single point with band energies (9 atoms, 96 k-points, bands at 41 k-points): 19 s on 4 vCPUs (AMD EPYC).", "r²SCAN+SOC single point with band energies (9 atoms, 64 k-points, with a search for the band edges over many further k-points): 19 s on 16 vCPUs (AMD EPYC).", "Together these used 12 vCPU-minutes."]}}